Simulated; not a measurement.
{"formula": "BaCa2ZnSe4", "space_group": "Cmcm", "property": "Raman spectrum", "method": {"name": "harmonic modes at Γ, from force constants by displacements in r²SCAN+rVV10, and Born charges and Raman tensors by perturbation theory in r²SCAN, with Placzek's formula for a powder's areas at 532 nm and 300 K, off resonance", "program": "The DFT code, with our own scripts for the modes, their symmetries and their areas", "known_error": "In our tests on 40 insulators, half of 110 measured Raman lines were met within 1.4%, and nine in ten within 7%; none of those crystals had an imaginary mode at Γ."}, "notes": ["Strongest means of largest area. Widths aren't calculated, and a narrow line may stand taller.", "Only a few kinds of bond are examined in naming a mode's motion, so it may also stretch others.", "The remaining notes are on the crystal's structure and ground state.", "The gap in r²SCAN+rVV10 is typically 20 to 30% too narrow, by our tests."], "caution": "Some of these results are doubtful; see the notes after them.", "values": {"lines_allowed_by_symmetry": 21, "strongest_line_cm-1": null, "strongest_line_percent_of_area": null, "strongest_line_efficiency_1e-9_per_cm_per_sr": null, "total_efficiency_1e-9_per_cm_per_sr": null, "lines": [{"frequency_cm-1": 46, "symmetry": "B1g", "area_percent_of_strongest": null, "kinetic_energy_and_motion": "Ba 42%, Se 40%, Zn 15%"}, {"frequency_cm-1": 50, "symmetry": "Ag", "area_percent_of_strongest": null, "kinetic_energy_and_motion": "Ba 44%, Se 37%, Zn 18%"}, {"frequency_cm-1": 55, "symmetry": "B3g", "area_percent_of_strongest": null, "kinetic_energy_and_motion": "Ba 83%, Se 17%"}, {"frequency_cm-1": 87, "symmetry": "B1g", "area_percent_of_strongest": null, "kinetic_energy_and_motion": "Zn 47%, Se 33%, Ba 20%"}, {"frequency_cm-1": 91, "symmetry": "B2g", "area_percent_of_strongest": null, "kinetic_energy_and_motion": "Se 90%"}, {"frequency_cm-1": 96, "symmetry": "B3g", "area_percent_of_strongest": null, "kinetic_energy_and_motion": "Se 63%, Zn 35%"}, {"frequency_cm-1": 103, "symmetry": "B3g", "area_percent_of_strongest": null, "kinetic_energy_and_motion": "Se 63%, Ca 19%, Zn 17%"}, {"frequency_cm-1": 105, "symmetry": "B1g", "area_percent_of_strongest": null, "kinetic_energy_and_motion": "Se 54%, Ba 37%"}, {"frequency_cm-1": 107, "symmetry": "Ag", "area_percent_of_strongest": null, "kinetic_energy_and_motion": "Ba 44%, Se 28%, Zn 21%"}, {"frequency_cm-1": 122, "symmetry": "B3g", "area_percent_of_strongest": null, "kinetic_energy_and_motion": "Se 73%"}, {"frequency_cm-1": 132, "symmetry": "Ag", "area_percent_of_strongest": null, "kinetic_energy_and_motion": "Se 80%"}, {"frequency_cm-1": 153, "symmetry": "Ag", "area_percent_of_strongest": null, "kinetic_energy_and_motion": "Se 56%, Ca 38%"}, {"frequency_cm-1": 167, "symmetry": "B1g", "area_percent_of_strongest": null, "kinetic_energy_and_motion": "Ca 86%"}, {"frequency_cm-1": 167, "symmetry": "B2g", "area_percent_of_strongest": null, "kinetic_energy_and_motion": "Ca 90%"}, {"frequency_cm-1": 173, "symmetry": "B1g", "area_percent_of_strongest": null, "kinetic_energy_and_motion": "Se 61%, Zn 37%; stretches Zn–Se"}, {"frequency_cm-1": 191, "symmetry": "B3g", "area_percent_of_strongest": null, "kinetic_energy_and_motion": "Ca 73%, Se 24%"}, {"frequency_cm-1": 196, "symmetry": "Ag", "area_percent_of_strongest": null, "kinetic_energy_and_motion": "Ca 63%, Se 28%"}, {"frequency_cm-1": 225, "symmetry": "B3g", "area_percent_of_strongest": null, "kinetic_energy_and_motion": "Ca 93%"}, {"frequency_cm-1": 229, "symmetry": "Ag", "area_percent_of_strongest": null, "kinetic_energy_and_motion": "Se 59%, Ca 23%, Zn 17%; stretches Zn–Se"}, {"frequency_cm-1": 236, "symmetry": "Ag", "area_percent_of_strongest": null, "kinetic_energy_and_motion": "Ca 63%, Zn 23%"}, {"frequency_cm-1": 238, "symmetry": "B3g", "area_percent_of_strongest": null, "kinetic_energy_and_motion": "Se 53%, Zn 43%; stretches Zn–Se"}], "optical_modes_by_where_symmetry_allows_them": {"Raman": "7Ag + 5B1g + 2B2g + 7B3g", "infrared": "8B1u + 8B2u + 5B3u", "neither Raman nor infrared": "3Au"}, "mean_electronic_permittivity": 5.4}, "structure": {"cell": {"a": 4.196, "b": 14.193, "c": 14.485}, "sites": [["Ba", "4c", 0, 0.1139, 0.25], ["Ca", "8f", 0, 0.3706, 0.0529], ["Zn", "4c", 0, 0.8395, 0.25], ["Se", "4a", 0, 0, 0], ["Se", "4c", 0, 0.4365, 0.25], ["Se", "8f", 0, 0.265, 0.6184]], "relaxed_in": "r²SCAN+rVV10", "starting_structure": "a calculated one from the Alexandria database"}, "ground_state": {"method": "r²SCAN+rVV10", "program": "dft", "energy_above_hull_meV_per_atom": 35, "magnetic_order": "none"}, "notes_on_the_results": {"notes": ["Its lines under 50 cm⁻¹ aren't counted among the strongest, in the shares or in the efficiencies. They lie close to the laser's own line, and their areas go nearly as the inverse square of an unsure frequency. As calculated, and in percent of the strongest line above 50 cm⁻¹, the area is 22 at 46 cm⁻¹.", "By the unsettled areas, the line of largest area above 50 cm⁻¹, at 229 cm⁻¹ and of symmetry Ag, has an efficiency of 152 × 10⁻⁹ per cm and steradian, and 28% of the area of all the lines above 50 cm⁻¹. Together, they have 542 × 10⁻⁹ per cm and steradian.", "No strongest line or area counts as a value, since the structure is unstable as calculated.", "In the vibration at 229 cm⁻¹, with the largest move of an atom taken as 0.1 Å, the first-order changes of length include −0.04 to +0.15 Å for Zn–Se (2.41 to 2.51 Å long, and changing most at 2.41), −0.14 to +0.06 Å for Ca–Se (2.89 to 3.01 Å long, and changing most at 2.90) and −0.01 to +0.04 Å for Ba–Se (3.28 to 3.31 Å long, and changing most at 3.31).", "For the three strongest lines above 50 cm⁻¹ by the unsettled areas, the sites with at least 15% of the kinetic energy are: Se3 (59%), Ca (23%) and Zn (17%) in the Ag line at 229 cm⁻¹; Se2 (50%) and Ca (38%) in the Ag line at 153 cm⁻¹; Zn (47%), Se2 (21%) and Ba (20%) in the B1g line at 87 cm⁻¹. An element's sites are numbered in the structure's order.", "With a least direct gap of only 2.43 eV in r²SCAN+rVV10, the Raman strengths are rough, and in our test a gap of 1.2 eV gave ZnO the wrong strongest line. They grow fast as a gap narrows, so any error in the gap shows in them, and a laser of 2.33 eV that is near the real gap, or above it, gives other strengths, by resonance.", "An imaginary frequency means that in r²SCAN+rVV10 the crystal would distort along that vibration. Moving the atoms along the vibration at 28i cm⁻¹ would lower the space group to Cmc2_1.", "An imaginary mode, B1u at 28i cm⁻¹, isn't Raman-active, and so isn't among the lines.", "Its harmonic spectrum, by frozen waves, has a mode of 28i cm⁻¹ at Γ, so the crystal may distort at 0 K, and all of this is for the undistorted structure."]}, "run_times": {"this_property": ["r²SCAN+rVV10 finite-difference Γ-point phonons with their ground state (16 atoms, 48 k-points): 88 s on 16 vCPUs (AMD EPYC).", "r²SCAN DFPT permittivity and Born charges with their ground state (16 atoms, 48 k-points, further k-points of its own for the field's response): 45 s on 16 vCPUs (Intel Xeon).", "r²SCAN DFPT Raman tensors and χ⁽²⁾ with their ground state (16 atoms, 24 k-points, 162-point k-mesh for the density and further k-points of its own for the field's response): 6.1 min on 16 vCPUs (Intel Xeon).", "Together these used 2.2 vCPU-hours."]}}